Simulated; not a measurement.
{"formula": "Fe4SnAs12", "space_group": "Im-3", "property": "Bader charges", "method": {"name": "r²SCAN, with Bader's analysis of the density", "program": "our DFT code", "known_error": "In our tests on over 100 crystals, our DFT code's and VASP's mean charges of an element differed by 0.01 e in the median, and by about 0.3 e at most, in perchlorates, where our DFT code's match a calculation with all the electrons."}, "notes": ["A Bader charge is not an oxidation state: in a salt it's usually smaller, and in an alloy it also counts how the atoms share the space.", "Our own script averages the atoms' charges, and gives any maximum of the density on a bond between two like atoms of a non-metal or metalloid to those atoms.", "Electrons between the atoms, as in an electride, count as an atom's unless the density has a maximum there.", "The values leave out spin–orbit coupling.", "The remaining notes are on the crystal's structure and ground state.", "r²SCAN puts the magnetic metals Cr, Fe and Co too low in energy beside many of their compounds, so one that has been made can seem unstable, most of all where that element is among its competing phases.", "r²SCAN can give a metal moments that are too large, or that the real one lacks, and can choose the wrong order."], "values": {"mean_charges_e": {"Fe": 0.38, "Sn": 0.77, "As": -0.19}, "mean_basin_volumes_Å3": {"Fe": 11.2, "Sn": 20.4, "As": 19.0}}, "structure": {"cell": {"a": 8.37}, "sites": [["Fe", "8c", 0.25, 0.25, 0.25], ["Sn", "2a", 0, 0, 0], ["As", "24g", 0, 0.1511, 0.3443]], "relaxed_in": "r²SCAN", "starting_structure": "a calculated one from the Alexandria database"}, "ground_state": {"method": "r²SCAN", "program": "our DFT code", "energy_above_hull_meV_per_atom": 59, "magnetic_order": "antiferromagnetic"}, "run_times": {"this_property": ["Our DFT code, r²SCAN single point with Bader charges (34 atoms, 250 k-points, spin-polarised): 89 s on 16 vCPUs (Intel Xeon)."]}}